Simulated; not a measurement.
{"formula": "BaW2O6", "space_group": "C2/m", "property": "Bader charges", "method": {"name": "r²SCAN+U (U = 3 eV on W), with Bader's analysis of the density", "program": "our DFT code", "known_error": "In our tests on over 100 crystals, our DFT code's and VASP's mean charges of an element differed by 0.01 e in the median, and by about 0.3 e at most, in perchlorates, where our DFT code's match a calculation with all the electrons."}, "notes": ["A Bader charge is not an oxidation state: in a salt it's usually smaller, and in an alloy it also counts how the atoms share the space.", "Our own script averages the atoms' charges, and gives any maximum of the density on a bond between two like atoms of a non-metal or metalloid to those atoms.", "The values leave out spin–orbit coupling.", "The remaining notes are on the crystal's structure and ground state.", "The gap in r²SCAN+U may be too narrow, but a U on Mo or W can also open a gap in a crystal that is really a metal.", "The magnetic orders were compared without spin–orbit coupling, which is strong on W, and can change which is lowest.", "r²SCAN+U can choose the wrong magnetic order, or give one to a crystal that really has none.", "A U can give moments to a compound with one d electron that really has none, as it does the metal SrVO₃, and VO₂, whose ions really pair."], "caution": "The crystal's structure or ground state is in some doubt; see the notes after the results.", "values": {"mean_charges_e": {"Ba": 1.71, "W": 2.84, "O": -1.23}, "mean_basin_volumes_Å3": {"Ba": 25.9, "W": 10.1, "O": 15.7}}, "structure": {"cell": {"a": 5.131, "b": 9.695, "c": 5.674, "beta": 92.83}, "sites": [["Ba", "2a", 0, 0, 0], ["W", "4h", 0, 0.3424, 0.5], ["O", "4i", 0.3948, 0, 0.697], ["O", "8j", 0.1922, 0.1902, 0.3121]], "relaxed_in": "r²SCAN+U (U = 3 eV on W)", "starting_structure": "a calculated one from the Alexandria database"}, "ground_state": {"method": "r²SCAN+U", "program": "our DFT code", "energy_above_hull_meV_per_atom": 68, "magnetic_order": "ferromagnetic", "kind_of_order_is_decided_in_this_method": false}, "notes_on_the_results": {"notes": ["The remaining notes are on the crystal's structure and ground state.", "One compound that might be among its lowest competing phases, W₈O₂₁ (from the Materials Project, space group Pbam, with 116 atoms in its primitive cell), went uncalculated, so the energy above the hull may be too low.", "The magnetic order is undecided, since the lowest states are too close to rank with confidence.", "The gap depends on the order: in r²SCAN+U and on the same k-points, another state, with opposed spins and no net moment, has a gap that is 0.10 eV wider.", "A U works against bonds between atoms of Mo or W, and favours moments in their place: in our tests with r²SCAN, it removed the pairs of MoO₂'s measured structure, and took the real La₂Mo₂O₇ from 9 to 67 meV per atom above the hull. Here such atoms have moments and lie near enough to bond, so those moments, the structure and any gap may be false, and the crystal may seem more stable than it is."]}, "run_times": {"this_property": ["Our DFT code, r²SCAN+U single point with Bader charges (9 atoms, 288 k-points, spin-polarised): 18 s on 16 vCPUs (AMD EPYC)."]}}